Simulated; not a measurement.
{"formula": "LiBrO4·3H2O", "space_group": "P6_3mc", "property": "spin–orbit splittings at the band edges", "method": {"name": "r²SCAN with spin–orbit coupling", "program": "dft", "known_error": "In our tests on 11 semiconductors with no atom heavier than tellurium, r²SCAN's split-off energies were typically 5% under the measured ones (in Carrier and Wei, arXiv:cond-mat/0403409), while its gaps are usually too narrow, and its spin splittings have had only one test against measurement (Sakano et al., arXiv:1205.3005)."}, "notes": ["The bands, and so the gap, were made self-consistent with spin–orbit coupling, with no atom moved.", "The remaining notes are on the crystal's structure and ground state.", "The gap in r²SCAN+rVV10 is typically 20 to 30% too narrow, by our tests."], "values": {"r²SCAN_gap_without_the_coupling_eV": 4.1, "r²SCAN_gap_with_the_coupling_eV": 4.1, "valence_top_at": "K", "conduction_bottom_at": "Γ", "valence_spin_splitting_meV": 0, "conduction_spin_splitting_meV": 0, "conduction_spin_splitting_coefficient_α_eV_Å": "under 0.05"}, "structure": {"cell": {"a": 7.719, "c": 5.309}, "sites": [["Li", "2a", 0, 0, 0], ["H", "12d", 0.0652, 0.3301, 0.2463], ["Br", "2b", "1/3", "2/3", 0.7861], ["O", "2b", "1/3", "2/3", 0.0908], ["O", "6c", 0.1209, 0.8791, 0.2498], ["O", "6c", 0.4475, 0.5525, 0.6802]], "relaxed_in": "r²SCAN+rVV10", "starting_structure": "a measured one from the Crystallography Open Database"}, "ground_state": {"method": "r²SCAN+rVV10", "program": "dft", "energy_above_hull_meV_per_atom": 93, "magnetic_order": "none"}, "notes_on_the_results": {"notes": ["Without the coupling, neither edge is a threefold level that lies clear of the other bands, so no split-off energy is given.", "Spins at the valence edge: the band's two branches lie within 1 meV of each other. The edge is a valley away from the k-points at which time reversal makes them meet, so it has no linear coefficient.", "Spins at the conduction edge: the band's two branches lie within 1 meV of each other. Near Γ they have no splitting that is linear in k, or one with a coefficient under 0.05 eV Å.", "The remaining notes are on the crystal's structure and ground state.", "Its volume ends 7% smaller than in the measured structure from which it began. The calculation leaves out thermal and zero-point expansion."]}, "run_times": {"this_property": ["r²SCAN single point, 2 runs (30 atoms): 11 s (45 k-points) and 18 s (175 k-points) on 4 vCPUs (AMD EPYC).", "r²SCAN single point with band energies (30 atoms, 45 k-points, bands at 43 k-points): 10 s on 16 vCPUs (AMD EPYC).", "r²SCAN single point with band energies (30 atoms, 45 k-points, bands at 8 k-points): 14 s on 4 vCPUs (AMD EPYC).", "r²SCAN+SOC single point with band energies (30 atoms, 45 k-points, with a search for the band edges over many further k-points): 34 s on 16 vCPUs (AMD EPYC).", "Together these used 15 vCPU-minutes."]}}